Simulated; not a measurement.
{"formula": "BaCr2O4", "space_group": "Pmmn", "property": "thermal expansion", "method": {"name": "the quasi-harmonic approximation to first order (Grüneisen's relation), by finite displacements in r²SCAN+U", "program": "The DFT code for the forces and stresses, with our own scripts for the phonons and their sums", "known_error": "In our test of r²SCAN on 31 insulators without moments, mostly simple and all bonded in three dimensions, the mean coefficient near 300 K was typically 9% from the measured one, and nine in ten were within 20%, while the seven whose axes were compared, all uniaxial, were typically 1 × 10⁻⁶/K off along an axis and 4 at worst, which a crystal that expands more may exceed."}, "notes": ["The phonons are frozen waves at 4 special wavevectors, in supercells of up to 56 atoms, with the crystal pulled and pushed by up to 0.8%.", "The modes and the stiffness are kept as at 0 K, so above 300 K a real crystal's coefficient usually rises further than these do.", "The full quasi-harmonic approximation, which lets the crystal soften as it swells and here, as a simplification, takes each frequency as a straight line in the strain, tends to overshoot in insulators.", "The listed modes are at the volume of 0 K, and their Grüneisen parameters are for pressure from all sides. A single mode's is less sure than a group's, above all at a low frequency.", "Left out are defects, melting and other changes of phase, and any anharmonicity beyond the modes' shift with strain.", "The spins are held in their order of 0 K at every temperature, so the change of volume as that order is lost, as in Invar, is left out too, as is their heat capacity.", "Heat's excitation of an ion's low-lying d or f levels isn't calculated, so where such levels are unequally filled the axes can be far off.", "A mean coefficient is over the directions, and at one temperature unless a range is named. The bulk moduli are Reuss's bound. Those at 0 and 300 K are the static lattice's at those temperatures' volumes, so they have only the softening that comes from swelling. The modes are grouped by frequency, and their Grüneisen parameters are weighted by heat capacity. Those, the thermal pressures and any compliances are at the volume of 0 K with zero-point motion, and the mean coefficient is the thermal pressure over three times the modulus there.", "Wavevectors q are in the reciprocal axes of the conventional cell.", "The remaining notes are on the crystal's structure and ground state.", "In our tests on oxides, the gap in r²SCAN with a U missed measured ones by 0.5 eV on average, and was about as often too wide as too narrow.", "r²SCAN+U can choose the wrong magnetic order, or give one to a crystal that really has none."], "caution": "The crystal's structure or ground state is in some doubt; see the notes after the results.", "structure": {"origin_choice": 2, "cell": {"a": 5.926, "b": 12.321, "c": 5.171}, "sites": [["Ba", "2a", 0.25, 0.25, 0.1323], ["Ba", "2b", 0.25, 0.75, 0.4437], ["Cr", "4c", 0, 0, 0], ["Cr", "4e", 0.25, 0.0052, 0.5022], ["O", "4e", 0.25, 0.086, 0.8311], ["O", "4e", 0.25, 0.5803, 0.1685], ["O", "8g", -0.0029, 0.0871, 0.3335]], "relaxed_in": "r²SCAN+U (U = 1 eV on Cr)", "starting_structure": "a measured one from the Crystallography Open Database"}, "values": {"mean_linear_expansion_at_300_K_1e-6_per_K": 6.6, "expansion_by_axis_at_300_K_1e-6_per_K": {"a": 5.0, "b": 8.2, "c": 6.5}, "thermal_pressure_by_axis_at_300_K_MPa_per_K": {"a": 2.1, "b": 2.9, "c": 2.5}, "compliances_at_0_K_per_TPa": {"S11": 5.23, "S22": 4.07, "S33": 4.85, "S12": -0.76, "S13": -1.49, "S23": -0.85}, "mean_linear_expansion_by_temperature_1e-6_per_K": {"100 K": 2.3, "200 K": 5.0, "300 K": 6.6, "400 K": 7.4, "500 K": 7.8, "700 K": 8.2, "1000 K": 8.4, "1300 K": 8.5}, "mean_linear_expansion_from_300_to_1000_K_1e-6_per_K": 7.9, "fully_quasi_harmonic_expansion_at_300_K_1e-6_per_K": 6.7, "mean_gruneisen_parameter_at_300_K": 1.06, "mean_frequency_by_third_of_the_modes_cm-1": {"lowest": 158, "middle": 393, "highest": 522}, "gruneisen_parameter_by_third_of_the_modes": {"lowest": 1.0, "middle": 1.1, "highest": 1.2}, "part_of_mean_expansion_by_third_of_the_modes_1e-6_per_K": {"lowest": 2.5, "middle": 2.1, "highest": 1.9}, "thermal_pressure_at_300_K_MPa_per_K": 2.5, "zero_point_swelling_percent_of_volume": 0.67, "volume_at_300_K_Å3_per_atom": 13.62, "density_at_300_K_g_per_cm3": 5.32, "static_bulk_modulus_GPa": 128, "bulk_modulus_at_0_K_GPa": 126, "bulk_modulus_at_300_K_GPa": 124, "heat_capacity_at_constant_pressure_at_300_K_J_per_K_mol_atoms": 19.3, "specific_heat_at_300_K_J_per_g_K": 0.442, "calculated_wavevectors": [{"at": "q = (0, 1/2, 0)", "percent_of_zone": 25.0, "modes_as_cm-1_and_gruneisen_parameter": [[22, 1.7], [22, 1.7], [34, 1.5], [34, 1.5], [65, 1.6], [65, 1.6], [86, 1.7], [86, 1.7], [92, 1.4], [92, 1.4], [107, 1.1], [107, 1.1], [107, 0.7], [107, 0.7], [115, 2.8], [115, 2.8], [232, 0.29], [232, 0.29], [236, 1.2], [236, 1.2], [248, 0.33], [248, 0.33], [249, 0.32], [249, 0.32], [256, 0.6], [256, 0.6], [276, 0.58], [276, 0.58], [300, 0.84], [300, 0.84], [324, 0.22], [324, 0.22], [338, 0.29], [338, 0.29], [372, 0.99], [372, 0.99], [387, 1.21], [387, 1.21], [389, 1.34], [389, 1.34], [401, 1.13], [401, 1.13], [416, 1.11], [416, 1.11], [422, 1.46], [422, 1.46], [427, 1.2], [427, 1.2], [430, 1.11], [430, 1.11], [435, 1.4], [435, 1.4], [442, 1.35], [442, 1.35], [447, 1.0], [447, 1.0], [451, 1.35], [451, 1.35], [452, 1.29], [452, 1.29], [455, 1.49], [455, 1.49], [461, 1.15], [461, 1.15], [467, 1.06], [467, 1.06], [479, 1.34], [479, 1.34], [498, 1.24], [498, 1.24], [513, 1.43], [513, 1.43], [527, 1.39], [527, 1.39], [561, 0.84], [561, 0.84], [568, 0.81], [568, 0.81], [582, 1.1], [582, 1.1], [588, 1.07], [588, 1.07], [649, 1.07], [649, 1.07]]}, {"at": "q = (1/2, 1/2, 0)", "percent_of_zone": 25.0, "modes_as_cm-1_and_gruneisen_parameter": [[69, 0.1], [69, 0.1], [71, 0.6], [71, 0.6], [94, 1.1], [94, 1.1], [96, 1.2], [96, 1.2], [101, 2.1], [101, 2.1], [108, 1.8], [108, 1.8], [161, 0.6], [161, 0.6], [161, 0.6], [161, 0.6], [181, 1.78], [181, 1.78], [190, 1.58], [190, 1.58], [218, 0.76], [218, 0.76], [218, 0.66], [218, 0.66], [259, 0.25], [259, 0.25], [260, 0.25], [260, 0.25], [316, 0.37], [316, 0.37], [316, 0.39], [316, 0.39], [361, 0.8], [361, 0.8], [362, 0.82], [362, 0.82], [396, 1.05], [396, 1.05], [397, 1.08], [397, 1.08], [403, 1.45], [403, 1.45], [403, 1.43], [403, 1.43], [425, 0.99], [425, 0.99], [426, 1.31], [426, 1.31], [426, 1.3], [426, 1.3], [428, 1.0], [428, 1.0], [441, 1.33], [441, 1.33], [443, 1.33], [443, 1.33], [452, 1.41], [452, 1.41], [458, 1.43], [458, 1.43], [477, 1.1], [477, 1.1], [478, 1.14], [478, 1.14], [491, 1.35], [491, 1.35], [494, 1.3], [494, 1.3], [506, 1.11], [506, 1.11], [510, 1.2], [510, 1.2], [540, 1.07], [540, 1.07], [542, 0.99], [542, 0.99], [579, 0.99], [579, 0.99], [581, 1.16], [581, 1.16], [608, 0.81], [608, 0.81], [621, 0.95], [621, 0.95]]}, {"at": "q = (0, 1/2, 1/2)", "percent_of_zone": 25.0, "modes_as_cm-1_and_gruneisen_parameter": [[67, 0.9], [67, 0.9], [86, 0.7], [86, 0.7], [89, 0.5], [89, 0.5], [98, 0.7], [98, 0.7], [112, 2.5], [112, 2.5], [122, 2.0], [122, 2.0], [158, -0.1], [158, -0.1], [172, 0.64], [172, 0.64], [180, 1.18], [180, 1.18], [193, 1.57], [193, 1.57], [232, 0.07], [232, 0.07], [244, 0.39], [244, 0.39], [249, 0.45], [249, 0.45], [258, 0.61], [258, 0.61], [261, 0.83], [261, 0.83], [270, 0.77], [270, 0.77], [359, 0.74], [359, 0.74], [362, 0.86], [362, 0.86], [396, 1.04], [396, 1.04], [398, 1.36], [398, 1.36], [410, 1.38], [410, 1.38], [417, 1.23], [417, 1.23], [417, 1.29], [417, 1.29], [425, 1.01], [425, 1.01], [432, 1.31], [432, 1.31], [438, 1.47], [438, 1.47], [441, 1.33], [441, 1.33], [443, 1.14], [443, 1.14], [449, 1.1], [449, 1.1], [461, 1.48], [461, 1.48], [463, 1.07], [463, 1.07], [470, 1.34], [470, 1.34], [482, 1.32], [482, 1.32], [486, 0.95], [486, 0.95], [500, 1.23], [500, 1.23], [516, 1.21], [516, 1.21], [536, 1.05], [536, 1.05], [548, 1.13], [548, 1.13], [563, 0.83], [563, 0.83], [585, 1.02], [585, 1.02], [615, 0.93], [615, 0.93], [630, 0.99], [630, 0.99]]}, {"at": "q = (1/2, 1/2, 1/2)", "percent_of_zone": 25.0, "modes_as_cm-1_and_gruneisen_parameter": [[52, 1.4], [52, 1.4], [56, 1.2], [56, 1.2], [100, 0.9], [100, 0.9], [101, 0.8], [101, 0.8], [121, 1.8], [121, 1.8], [125, 1.8], [125, 1.8], [194, 0.26], [194, 0.26], [198, 0.61], [198, 0.61], [207, 0.73], [207, 0.73], [213, 0.74], [213, 0.74], [223, 0.57], [223, 0.57], [223, 0.58], [223, 0.58], [225, 0.92], [225, 0.92], [229, 1.14], [229, 1.14], [305, 0.61], [305, 0.61], [306, 0.62], [306, 0.62], [317, 0.71], [317, 0.71], [317, 0.69], [317, 0.69], [401, 1.31], [401, 1.31], [401, 1.31], [401, 1.31], [412, 1.31], [412, 1.31], [414, 1.46], [414, 1.46], [421, 1.24], [421, 1.24], [421, 1.2], [421, 1.2], [430, 1.1], [430, 1.1], [431, 1.18], [431, 1.18], [448, 1.3], [448, 1.3], [450, 1.34], [450, 1.34], [456, 1.3], [456, 1.3], [459, 1.41], [459, 1.41], [472, 1.1], [472, 1.1], [473, 1.13], [473, 1.13], [487, 0.98], [487, 0.98], [489, 1.03], [489, 1.03], [502, 1.38], [502, 1.38], [518, 1.34], [518, 1.34], [522, 1.1], [522, 1.1], [543, 1.16], [543, 1.16], [590, 0.79], [590, 0.79], [592, 0.81], [592, 0.81], [607, 1.0], [607, 1.0], [611, 1.0], [611, 1.0]]}]}, "measured": ["Measured on BaCr2O4 (orthorhombic): density 4.9 g/cm³.", "Measured: volume 13.37 Å³/atom (diffraction)."], "ground_state": {"method": "r²SCAN+U", "program": "dft", "energy_above_hull_meV_per_atom": 0, "magnetic_order": "antiferromagnetic"}, "notes_on_the_results": {"notes": ["As a check, a set that samples the zone more coarsely (one special wavevector, in a supercell of 56 atoms) gives a mean coefficient of 6.5 × 10⁻⁶/K and a mean Grüneisen parameter of 1.05, both at 300 K. Along an axis the two sets' coefficients differ by up to 0.6 × 10⁻⁶/K. Both sets were chosen by the learned potential PET-OMat, which gives 8.1 × 10⁻⁶/K for the mean coefficient at 300 K, on a structure that the potential relaxed and DFT didn't.", "In the coarser set of wavevectors, the Grüneisen parameters of the groups of modes differ by up to 0.03, and their mean frequencies by up to 1%.", "Modes with a negative Grüneisen parameter cancel under 1% of what the rest adds to the mean coefficient. In the coarser set that share is 0%.", "In DFT the crystal has no imaginary mode at the wavevectors that were calculated for these numbers, near the volume that zero-point motion gives it. It is stable throughout the zone in the learned potential PET-OMat, on a structure that the potential relaxed and DFT didn't.", "A separate calculation of its harmonic spectrum, by frozen waves, found no imaginary mode at its own wavevectors.", "The remaining notes are on the crystal's structure and ground state.", "In its magnetic order, a distortion shifts atoms by up to 0.05 Å, which is averaged out in the structure that is given."]}, "run_times": {"this_property": ["The learned potential PET-OMat, relaxation, and quasi-harmonic phonons in supercells (28-atom unit cell): 6.6 min on 4 vCPUs (Intel Xeon).", "r²SCAN+U single point, 686 runs (spin-polarised): from 19 s (28 atoms, 60 k-points) to 3.6 min (56 atoms, 24 k-points) on 16 vCPUs, summing to 18 h.", "Together these used 290 vCPU-hours."]}}